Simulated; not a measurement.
{"formula": "KLiCd3O4", "space_group": "Cm", "property": "effective masses", "method": {"name": "r²SCAN without spin–orbit coupling or phonons, as the bare bands' conductivity masses, averaged over each edge's carriers at 300 K", "program": "The DFT code and BoltzTraP2 26.3.1"}, "notes": ["A carrier's mass is the harmonic mean over directions.", "The distance to the next band is the least at one k-point, among the states within 0.1 eV of the edge.", "The remaining notes are on the crystal's structure and ground state.", "The gap of an oxide of Zn, Cd, In or tetravalent Sn in r²SCAN is often half the real one."], "caution": "Some of these results are doubtful; see the notes after them.", "values": {"electron_mass_mₑ": 0.29, "electron_masses_by_direction_mₑ": {"at 11° from c": 0.27, "along b": 0.29, "at 11° from the normal to the bc plane": 0.31}, "electron_density_of_states_mass_mₑ": 0.28, "effective_density_of_conduction_states_at_300_K_per_cm3": 3.7e+18, "conduction_bottom_at": "Γ", "distance_to_the_next_conduction_band_eV": 3.69, "hole_mass_mₑ": 3.2, "hole_masses_by_direction_mₑ": {"along b": 2.3, "along c": 3.4, "normal to the bc plane": 4.7}, "hole_density_of_states_mass_mₑ": 3.7, "effective_density_of_valence_states_at_300_K_per_cm3": 1.8e+20, "valence_top_at": "Γ", "distance_to_the_next_valence_band_eV": 0.01}, "structure": {"cell": {"a": 11.818, "b": 3.609, "c": 8.622, "beta": 132.61}, "sites": [["K", "2a", 0, 0, 0], ["Li", "2a", 0.435, 0, 0.6578], ["Cd", "2a", 0.1827, 0, 0.8296], ["Cd", "2a", 0.6909, 0, 0.4817], ["Cd", "2a", 0.8729, 0, 0.2635], ["O", "2a", 0.2741, 0, 0.6807], ["O", "2a", 0.4511, 0, 0.199], ["O", "2a", 0.6442, 0, 0.937], ["O", "2a", 0.9067, 0, 0.5402]], "relaxed_in": "r²SCAN", "starting_structure": "a calculated one, made by putting other elements into a structure from the Materials Project or the Crystallography Open Database and relaxing it with the learned potential PET-OMat"}, "ground_state": {"method": "r²SCAN", "program": "dft", "energy_above_hull_meV_per_atom": 1, "magnetic_order": "none"}, "notes_on_the_results": {"notes": ["The gap of these bands, 1.14 eV, is well under HSE06's with spin–orbit coupling, 2.04, so a light band's mass is probably too light."], "on_the_method": {"known_error": "We have no test on bands as narrow as its holes', whose masses depend strongly on the functional, and whose real carriers often hop as small polarons."}}, "run_times": {"this_property": ["r²SCAN single point with band energies, 2 runs (9 atoms, 81 k-points): 19 s (bands at 104 k-points) and 19 s (bands at 165 k-points) on 4 vCPUs (Intel Xeon).", "r²SCAN single point with band energies, 3 runs (9 atoms, 81 k-points): from 9 s to 12 s (both of those: bands at 320 k-points) on 16 vCPUs (AMD EPYC), summing to 32 s.", "BoltzTraP2, band interpolation and Boltzmann transport (9 atoms, 5 bands, 534 irreducible k-points): 9 s on 4 vCPUs (Intel Xeon).", "Together these used 12 vCPU-minutes."]}}